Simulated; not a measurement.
{"formula": "CuAg12Au3", "space_group": "P4/mmm", "property": "relaxed structure and formation energy", "method": {"name": "r²SCAN", "program": "dft", "known_error": "On alloys and other crystals with few anions or none in our tests, it missed measured formation enthalpies by 0.05 eV per atom and volumes by 1.5% on average. Its competing phases and elements may have used any of our builds. Put on one zero, their energies agreed within 0.13 meV per atom in nine of ten, but about one magnetic run in fifty ended in another state."}, "notes": ["A learned potential took the relaxation's first steps, and DFT finished it. No distortion of lower symmetry was looked for, except any that an order of spins or orbitals brings, so the crystal may be unstable against one.", "The values with spin–orbit coupling rest on a further run, with no atom moved. All the others leave it out.", "The hull is built from a list of measured and predicted phases of these elements, in the same method. Most of those were relaxed by a learned potential and then loosely by DFT, which in a few left the potential's cell as it was.", "In our tests the cohesive energies of 22 transition metals missed by 0.4 eV per atom on average, and a compound carries its elements' errors in proportion.", "The states at the Fermi level are averaged over about 0.1 eV.", "A label such as Ag1 counts that element's sites, in the structure's order.", "The formation energy is relative to fcc Cu, fcc Ag and fcc Au.", "Our list of phases has no other structure of this formula, so none was compared."], "values": {"formation_energy_eV_per_atom": -0.02, "energy_above_hull_meV_per_atom": 26, "cohesive_energy_eV_per_atom": 3.06, "band_gap_eV": 0.0, "states_at_fermi_level_per_eV_per_atom": 0.26, "unenhanced_sommerfeld_coefficient_mJ_per_K2_per_mol_of_atoms": 0.61, "density_g_per_cm3": 11.92, "volume_Å3_per_atom": 16.97, "magnetic_order": "none", "formation_energy_with_spin_orbit_eV_per_atom": -0.019, "band_gap_with_spin_orbit_eV": 0.0, "states_at_fermi_level_with_spin_orbit_per_eV_per_atom": 0.26, "dimensions_of_bonding": 3, "is_polar": false, "nearest_neighbours_Å": {"Ag–Ag": 2.81, "Cu–Ag": 2.81, "Ag–Au": 2.89}, "neighbours": {"Cu": "12 Ag (8 at 2.81 and 4 at 2.89 Å) [cuboctahedron]", "Ag1": "8 Ag at 2.81 Å and 4 Cu at 2.89 Å [cuboctahedron]", "Ag2, Ag3 and Ag5": "4 Au at 2.89 to 2.91 Å and 8 Ag at 2.89 to 2.91 Å [cuboctahedron]", "Ag4": "2 Cu at 2.81 Å, 8 Ag (2 at 2.81, 4 at 2.89 and 2 at 2.91 Å) and 2 Au at 2.91 Å [cuboctahedron]", "Au1 and Au2": "12 Ag at 2.89 to 2.91 Å [cuboctahedron]"}, "shortest_distances_of_other_pairs_Å": {"Cu–Au": 4.0}, "lowest_mixture_of_other_formulas": [{"formula": "Ag3Au", "space_group": "Pm-3m", "share_of_atoms": 0.6, "formation_energy_eV_per_atom": -0.059, "structure_is_from": "the Materials Project"}, {"formula": "Ag8Au", "space_group": "I4/mmm", "share_of_atoms": 0.338, "formation_energy_eV_per_atom": -0.03, "structure_is_from": "Alexandria"}, {"formula": "Cu", "share_of_atoms": 0.062}], "energy_above_that_mixture_meV_per_atom": 26}, "structure": {"cell": {"a": 4.085, "c": 16.267}, "sites": [["Cu", "1a", 0, 0, 0], ["Ag", "1c", 0.5, 0.5, 0], ["Ag", "1d", 0.5, 0.5, 0.5], ["Ag", "2h", 0.5, 0.5, 0.2456], ["Ag", "4i", 0, 0.5, 0.1183], ["Ag", "4i", 0, 0.5, 0.3728], ["Au", "1b", 0, 0, 0.5], ["Au", "2g", 0, 0, 0.2457]], "relaxed_in": "r²SCAN", "before_relaxation": {"source": "a calculated one from the Alexandria database", "space_group": "P4/mmm", "cell": {"a": 4.127, "c": 16.608}, "sites": [["Cu", "1a", 0, 0, 0], ["Ag", "1c", 0.5, 0.5, 0], ["Ag", "1d", 0.5, 0.5, 0.5], ["Ag", "2h", 0.5, 0.5, 0.2456], ["Ag", "4i", 0, 0.5, 0.1185], ["Ag", "4i", 0, 0.5, 0.3728], ["Au", "1b", 0, 0, 0.5], ["Au", "2g", 0, 0, 0.2457]]}}, "notes_on_the_results": {"notes": ["No lower state came from starting with parallel spins."]}, "run_times": {"relaxation_and_ground_state": ["The learned potential PET-MAD, first guess at the structure, which DFT may not use (16 atoms): 12 s on 4 vCPUs (AMD EPYC).", "r²SCAN single point, 4 runs (16 atoms): from 31 s (144 k-points, light settings) to 73 s (144 k-points, spin-polarised, light settings) on 4 vCPUs (Intel Xeon), summing to 3.3 min.", "r²SCAN single point (16 atoms, 768 k-points): 28 s on 16 vCPUs (Intel Xeon).", "r²SCAN relaxation, 2 runs (16 atoms): 14 s (243 k-points, 5 steps) and 39 s (768 k-points, 4 steps) on 16 vCPUs (Intel Xeon).", "r²SCAN single point with band energies (16 atoms, 196 k-points, bands at 103 k-points): 16 s on 16 vCPUs (AMD EPYC).", "r²SCAN single point with density of states (16 atoms, 98 k-points, 784-point k-mesh for the density of states): 24 s on 16 vCPUs (Intel Xeon).", "r²SCAN+SOC single point with density of states (16 atoms, 98 k-points, 784-point k-mesh for the density of states): 75 s on 16 vCPUs (Intel Xeon).", "Together these used 66 vCPU-minutes."]}}